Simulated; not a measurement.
{"formula": "AgMo(SO4)2", "space_group": "C2/m", "property": "orbital make-up of the electronic states", "method": {"name": "r²SCAN+U (U = 2.7 eV on Mo), with Löwdin's projections of the states", "program": "our DFT code", "known_error": "In our tests on eleven compounds of Cr to Ni, VASP's U, which acts on other orbitals than our DFT code's, gave the d states 1 to 9 points more of the valence edge, in one made the lowest empty state another band's, and moved the d states' centre up by up to 0.4 eV and the anion's p down by up to 0.6 in the five where those were compared, while another choice of orbitals often changes a share by 10 to 60% of itself."}, "notes": ["Our DFT code projects the states on free atoms' orbitals, made orthogonal by Löwdin's method, and our own script averages over energy, so counts and shares are approximate.", "A shell's centre is the mean energy of the middle 80% of its filled states, over all its element's atoms, and its marks are the means around their 10% and 90% points. Its count includes its share of the bonds, so a formally empty shell has one too.", "What a shell has below the lowest energy that is counted, as in the 2s bands of N, O and F, is left out, so its count can be short.", "Energies are from the valence-band top, and states are counted down to −12 eV. A shell may have gaps between its marks, so its centre is a mean and needn't be a level. Weight in a distant band can pull a mark far out, and the centre too.", "The U lowers the filled states of the shell that it acts on and raises the empty ones, so these figures depend on its size.", "The shares of the highest filled and the lowest empty state are means over any states that are degenerate with them. Those within 0.3 eV can differ, since a flatter band nearby can outweigh that state.", "The rest of the states lies in shells that aren't named, such as most elements' outer s, or in no orbital, as between the atoms. Most metals' empty p shells aren't projected on, so their neighbours' counts and shares take in part of that weight.", "The remaining notes are on the crystal's structure and ground state.", "The gap in r²SCAN+U may be too narrow, but a U on Mo or W can also open a gap in a crystal that is really a metal.", "r²SCAN+U can choose the wrong magnetic order, or give one to a crystal that really has none."], "structure": {"cell": {"a": 8.206, "b": 5.316, "c": 7.377, "beta": 90.01}, "sites": [["Ag", "2a", 0, 0, 0], ["Mo", "2c", 0, 0, 0.5], ["S", "4i", 0.3586, 0, 0.7225], ["O", "4i", 0.2503, 0, 0.5619], ["O", "4i", 0.276, 0, 0.8949], ["O", "8j", 0.0336, 0.2726, 0.2916]], "relaxed_in": "r²SCAN+U (U = 2.7 eV on Mo)", "starting_structure": "a calculated one from the Alexandria database"}, "values": {"filled_shells": {"Ag 4d": {"electrons_per_atom": 10.0, "centre_eV": -0.93, "lower_mark_eV": -2.3, "upper_mark_eV": -0.3}, "Mo 4d": {"electrons_per_atom": 4.0, "centre_eV": -2.85, "lower_mark_eV": -7.8, "upper_mark_eV": -0.3}, "S 3p": {"electrons_per_atom": 1.2, "centre_eV": -7.48, "lower_mark_eV": -8.4, "upper_mark_eV": -4.2}, "O 2p": {"electrons_per_atom": 4.9, "centre_eV": -4.31, "lower_mark_eV": -8.4, "upper_mark_eV": -1.6}}, "shares_within_0.3_eV_of_the_valence_band_top_percent": {"Ag 4d": 56, "O 2p": 27, "Mo 4d": 13, "S 3p": 1, "the rest": 3}, "shares_within_0.3_eV_of_the_conduction_band_bottom_percent": {"Mo 4d": 67, "O 2p": 7, "S 3p": 4, "the rest": 22}, "shares_of_the_highest_filled_state_percent": {"Ag 4d": 47, "O 2p": 32, "Mo 4d": 18, "S 3p": 1, "the rest": 3}, "shares_of_the_lowest_empty_state_percent": {"Mo 4d": 75, "O 2p": 4, "S 3p": 2, "the rest": 18}}, "ground_state": {"method": "r²SCAN+U", "program": "our DFT code", "energy_above_hull_meV_per_atom": 0, "magnetic_order": "antiferromagnetic"}, "notes_on_the_results": {"notes": ["The remaining notes are on the crystal's structure and ground state.", "The crystal's relaxation began in space group P-3m1 with 12 atoms in the primitive cell, and didn't keep that symmetry."]}, "run_times": {"this_property": ["Our DFT code, r²SCAN+U single point with density of states (24 atoms, 60 k-points, 672-point k-mesh for the density of states, spin-polarised): 4.9 min on 16 vCPUs (Intel Xeon)."]}}